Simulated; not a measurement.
{"formula": "NiPt6Ge", "space_group": "Fmmm", "property": "electric field gradients and quadrupole couplings", "method": {"name": "r²SCAN", "program": "our DFT code", "known_error": "These runs use our DFT code's usual PAW data, as the ground state did."}, "notes": ["The gradients are for atoms at rest. Vzz is the tensor's principal value of largest size. A coupling is the size of eQVzz/h, for the isotope's tabulated quadrupole moment Q (Stone, IAEA, INDC(NDS)-0833, 2021). A site's number counts its element's sites in the structure's order.", "Spin–orbit coupling is left out, which can move the gradients at and beside Pt. In our tests it moved some heavy elements' by next to nothing, and Bi's in Bi₂Se₃ by over half.", "The gradients are those of the magnetic state, whose order, uneven filling of the orbitals or slight distortion can give a site a gradient or an asymmetry that the structure's symmetry forbids. Where it makes a site's atoms differ, the largest is given. An NQR line leaves out the hyperfine field of that order, which would split it.", "The remaining notes are on the crystal's structure and ground state.", "r²SCAN can give a metal moments that are too large, or that the real one lacks, and can choose the wrong order."], "caution": "Some of these results are doubtful; see the notes after them.", "structure": {"cell": {"a": 5.457, "b": 6.671, "c": 12.958}, "sites": [["Ni", "4a", 0, 0, 0], ["Pt", "8i", 0, 0, 0.2469], ["Pt", "16j", 0.25, 0.25, 0.113], ["Ge", "4b", 0, 0, 0.5]], "relaxed_in": "r²SCAN", "starting_structure": "a calculated one from the Alexandria database"}, "values": {"sites": {"Ni": {"Vzz_1e21_V_per_m2": 1.71, "asymmetry": 0.64, "isotope": "61Ni", "quadrupole_coupling_size_MHz": 6.7, "highest_NQR_line_MHz": 3.57}, "Pt1": {"Vzz_1e21_V_per_m2": -2.57, "asymmetry": 0.87, "Vzz_axis": "along b"}, "Pt2": {"Vzz_1e21_V_per_m2": -7.51, "asymmetry": 0.83, "Vzz_axis": "at 42° to its shortest bond (to Ni)"}, "Ge": {"Vzz_1e21_V_per_m2": -2.89, "asymmetry": 0.52, "isotope": "73Ge", "quadrupole_coupling_size_MHz": 13.7, "highest_NQR_line_MHz": 2.24}}}, "ground_state": {"method": "r²SCAN", "program": "our DFT code", "energy_above_hull_meV_per_atom": 77, "magnetic_order": "ferromagnetic"}, "notes_on_the_results": {"notes": ["At Pt1, a coarser mesh of k-points changes the gradient by 9%.", "By Löwdin's projections in our DFT code, Pt1's d orbitals hold 9.01 electrons, and dxy + dx²−y² − (dxz + dyz)/2 − dz² is −0.11, with z along the axis of Vzz; Pt2's d orbitals hold 9.00 electrons, and dxy + dx²−y² − (dxz + dyz)/2 − dz² is +0.05, with z along the axis of Vzz. These counts move charge from anions to cations, so they compare only between sites with like neighbours, and to about 0.03 electron. A positive imbalance makes Vzz more positive, but uneven p orbitals, which aren't counted, often outweigh it.", "The gradient at Pt1 and Pt2 is what is left of large parts that cancel.", "The gradient at Ni is less sure than the known error says. In our repeats of gradients over 0.3 × 10²¹ V/m² that passed our other checks, our DFT code's and VASP's sizes differed by over a quarter at 17 of 48 sites of Ni, against 4% of the sites of most other elements.", "At Ni and Ge, a coarser mesh of k-points may change the gradient by up to a quarter, or by 0.04 × 10²¹ V/m² where it is small.", "We haven't compared a gradient at Pt1 and Pt2 with measurement, so the known error doesn't cover it.", "Where the asymmetry is near 1, Vzz's sign and axis say little."]}, "run_times": {"this_property": ["Our DFT code, r²SCAN single point with electric field gradients (8 atoms, 4,000 k-points, spin-polarised): 2.9 min on 16 vCPUs (Intel Xeon).", "Our DFT code, r²SCAN single point with electric field gradients on a coarser k-mesh as a check (8 atoms, 1,728 k-points, spin-polarised): 1.8 min on 16 vCPUs (Intel Xeon).", "Our DFT code, r²SCAN single point (8 atoms, 768 k-points, spin-polarised): 72 s on 16 vCPUs (Intel Xeon).", "Together these used 93 vCPU-minutes."]}}